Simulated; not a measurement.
{"formula": "RbLiTlBi", "space_group": "R3m", "property": "refractive index and optical absorption", "method": {"name": "r²SCAN+rVV10 by independent particles, moved to HSE06's gap, without excitons, local fields, phonons or spin–orbit coupling", "program": "dft", "known_error": "In our test on PbTe, whose gap spin–orbit coupling nearly closes, this method falsely made it a solar cell of 28% efficiency."}, "notes": ["The onsets share the error of HSE06's gap. In our tests on 56 compounds of Tl, Pb or Bi, HSE06 without spin–orbit coupling missed the measured gap by 0.5 eV on average, and was usually too wide.", "Coordinates of k are in the reciprocal axes of the conventional cell.", "The remaining notes are on the crystal's structure and ground state.", "Without spin–orbit coupling, the gap in r²SCAN+rVV10 of a compound of Pb, Bi or Po can be far wider than the real one, as it is in PbTe and Bi₂Te₃.", "With spin–orbit coupling a gap in r²SCAN+rVV10 is usually too narrow, so it needn't be nearer the real one than the gap without."], "caution": "Some of these results are doubtful; see the notes after them.", "structure": {"cell": {"a": 4.859, "c": 20.255}, "sites": [["Rb", "3a", 0, 0, 0], ["Li", "3a", 0, 0, 0.1968], ["Tl", "3a", 0, 0, 0.7859], ["Bi", "3a", 0, 0, 0.5369]], "relaxed_in": "r²SCAN+rVV10", "starting_structure": "a calculated one from the Alexandria database"}, "values": {"refractive_index_at_long_wavelengths": 3.48, "electronic_permittivity": 12.1, "refractive_index_at_589_nm": 3.87, "refractive_index_at_589_nm_by_polarisation": {"across c": 4.15, "along c": 3.27}, "birefringence_at_long_wavelengths": 0.358, "birefringence_at_589_nm": 0.883, "abbe_number": null, "onset_of_direct_absorption_at_1_per_μm_eV": 1.14, "onset_above_band_gap_eV": 0.68, "onset_of_direct_absorption_at_10_per_μm_eV": 1.25, "direct_absorption_at_589_nm_per_μm": 36, "efficiency_of_an_ideal_solar_cell_0.5_μm_thick_by_direct_absorption_percent": 7.7}, "ground_state": {"method": "r²SCAN+rVV10", "program": "dft", "energy_above_hull_meV_per_atom": 27, "magnetic_order": "none"}, "notes_on_the_results": {"notes": ["Spin–orbit coupling takes much of HSE06's gap, so this spectrum, which lacks it, may be far from the real one.", "Every transition is moved up by 0.12 eV, which makes the least direct gap 1.14 eV, as in HSE06. The band gap in HSE06 is 0.46 eV, and without phonons nothing is absorbed between the two.", "The transition across r²SCAN+rVV10's least direct gap, at a point near k = (0.01, 0.09, 1.44), is allowed: its Kane energy 2|p|²/m is 2.00 eV, as a mean over polarisations (0.97 across c and 4.1 along c).", "Up to 8 eV, the mean ε₂, smoothed by 0.1 eV, has peaks of 18 at 2.7 eV, 13 at 3.8 eV and 2.6 at 5.9 eV.", "Light of 589 nm lies above the direct gap, so the index there is the real part of a complex one, which we haven't tested and which can change fast with the wavelength. The mean index doesn't rise from 656 nm to 486, where it is 4.24 and 3.83, so it has no Abbe number.", "Sunlight (AM1.5G) offers 66.8 mA/cm² above the band gap of 0.46 eV, of which a film 500 nm thick on a mirror, with no reflection at its front, absorbs 42.8 by direct transitions. With only the radiative loss of a perfect absorber with that gap, a film's efficiency would be 7.7%. With so indirect a gap a real film also absorbs with a phonon's help, as silicon does, and could be far more efficient.", "Spin–orbit coupling, which is left out, leaves little or no band gap, and may move the onsets too. A solar cell's efficiency could be far from this one.", "The remaining notes are on the crystal's structure and ground state.", "Spin–orbit coupling takes the ground state's density of states at the Fermi level from 0.00 to 0.03 per eV per atom."]}, "run_times": {"this_property": ["HSE06 single point with band energies (4 atoms, 108 k-points, bands at 5 k-points): 23 s on 16 vCPUs (Intel Xeon).", "r²SCAN+rVV10 single point with independent-particle optics (4 atoms, 245 k-points, 45 bands, k·p interpolation between the k-points): 33 s on 4 vCPUs (Intel Xeon).", "r²SCAN+rVV10 single point with independent-particle optics (4 atoms, 245 k-points, 1 k-point for the optics, 8 empty bands): 17 s on 4 vCPUs (Intel Xeon).", "Together these used 9.5 vCPU-minutes."]}}